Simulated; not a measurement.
{"formula": "KAsO2", "space_group": "Pbcm", "property": "shifts of the vibrations at Γ with pressure", "method": {"name": "harmonic modes at Γ, from force constants by perturbation theory in r²SCAN, in cells with 2% less and more volume, with the shape and atoms relaxed", "program": "The DFT code, with our own scripts for the modes and their slopes", "known_error": "In our tests on 14 insulators without moments, half of 62 measured slopes, all under 10 cm⁻¹ per GPa, were met within 0.4, and nine in ten within 1.1."}, "notes": ["A Grüneisen parameter is −d ln ν/d ln V, and a slope is that times the frequency over the bulk modulus, both at zero pressure and 0 K.", "Under 50 cm⁻¹ neither a Grüneisen parameter nor a slope counts as a value, since a small error in the forces can change them much.", "In our tests, two codes' Grüneisen parameters differed by up to 0.15 for lines above 170 cm⁻¹, and mostly by up to 0.4 for those from 90 to 150, and none under 90 was compared. For a line near 90 cm⁻¹ that pressure softens fast, they were −5.9 and −4.4.", "Polar modes are taken at their transverse frequencies.", "The remaining notes are on the crystal's structure and ground state.", "The gap in r²SCAN is typically 20 to 30% too narrow, by our tests."], "structure": {"cell": {"a": 7.189, "b": 7.434, "c": 5.393}, "sites": [["K", "4d", 0.1351, 0.0947, 0.25], ["As", "4d", 0.3535, 0.6245, 0.25], ["O", "4c", 0.765, 0.25, 0], ["O", "4d", 0.2133, 0.4423, 0.25]], "relaxed_in": "r²SCAN", "starting_structure": "a measured one from the Crystallography Open Database"}, "values": {"highest_mode_slope_cm-1_per_GPa": 6.0, "highest_mode_gruneisen_parameter": 0.15, "least_gruneisen_parameter_of_modes_from_50_cm-1": 0.1, "modes": [{"frequency_cm-1": 42, "symmetry": "B1g", "allowed_in": "Raman", "gruneisen_parameter": null, "slope_cm-1_per_GPa": null, "kinetic_energy_and_motion": "As 54%, K 26%, O 20%"}, {"frequency_cm-1": 47, "symmetry": "B2g", "allowed_in": "Raman", "gruneisen_parameter": null, "slope_cm-1_per_GPa": null, "kinetic_energy_and_motion": "As 63%, O 24%"}, {"frequency_cm-1": 58, "symmetry": "B2u", "allowed_in": "infrared", "gruneisen_parameter": 1.8, "slope_cm-1_per_GPa": 4.9, "kinetic_energy_and_motion": "K 54%, As 23%, O 23%"}, {"frequency_cm-1": 76, "symmetry": "Ag", "allowed_in": "Raman", "gruneisen_parameter": 2.0, "slope_cm-1_per_GPa": 7.1, "kinetic_energy_and_motion": "As 70%, O 27%"}, {"frequency_cm-1": 83, "symmetry": "B1u", "allowed_in": "infrared", "gruneisen_parameter": 1.6, "slope_cm-1_per_GPa": 6.3, "kinetic_energy_and_motion": "O 72%, K 21%"}, {"frequency_cm-1": 84, "symmetry": "B2g", "allowed_in": "Raman", "gruneisen_parameter": 1.5, "slope_cm-1_per_GPa": 5.7, "kinetic_energy_and_motion": "O 79%, K 21%"}, {"frequency_cm-1": 89, "symmetry": "B1g", "allowed_in": "Raman", "gruneisen_parameter": 0.2, "slope_cm-1_per_GPa": 0.8, "kinetic_energy_and_motion": "As 37%, K 37%, O 26%"}, {"frequency_cm-1": 99, "symmetry": "B3u", "allowed_in": "infrared", "gruneisen_parameter": 0.8, "slope_cm-1_per_GPa": 3.9, "kinetic_energy_and_motion": "As 45%, O 33%, K 22%"}, {"frequency_cm-1": 118, "symmetry": "Ag", "allowed_in": "Raman", "gruneisen_parameter": 1.1, "slope_cm-1_per_GPa": 5.8, "kinetic_energy_and_motion": "K 93%"}, {"frequency_cm-1": 120, "symmetry": "Au", "allowed_in": "neither Raman nor infrared", "gruneisen_parameter": 0.2, "slope_cm-1_per_GPa": 1.2, "kinetic_energy_and_motion": "K 62%, As 26%"}, {"frequency_cm-1": 133, "symmetry": "B2u", "allowed_in": "infrared", "gruneisen_parameter": 1.5, "slope_cm-1_per_GPa": 9.2, "kinetic_energy_and_motion": "K 72%, As 21%"}, {"frequency_cm-1": 137, "symmetry": "B1g", "allowed_in": "Raman", "gruneisen_parameter": 1.8, "slope_cm-1_per_GPa": 11.1, "kinetic_energy_and_motion": "K 55%, O 26%, As 19%"}, {"frequency_cm-1": 143, "symmetry": "B3g", "allowed_in": "Raman", "gruneisen_parameter": 0.1, "slope_cm-1_per_GPa": 0.7, "kinetic_energy_and_motion": "As 58%, O 23%, K 19%"}, {"frequency_cm-1": 145, "symmetry": "B3u", "allowed_in": "infrared", "gruneisen_parameter": 1.0, "slope_cm-1_per_GPa": 6.6, "kinetic_energy_and_motion": "K 89%"}, {"frequency_cm-1": 145, "symmetry": "Ag", "allowed_in": "Raman", "gruneisen_parameter": 0.6, "slope_cm-1_per_GPa": 3.9, "kinetic_energy_and_motion": "As 51%, O 40%"}, {"frequency_cm-1": 146, "symmetry": "Ag", "allowed_in": "Raman", "gruneisen_parameter": 1.5, "slope_cm-1_per_GPa": 10.5, "kinetic_energy_and_motion": "K 92%"}, {"frequency_cm-1": 148, "symmetry": "B1u", "allowed_in": "infrared", "gruneisen_parameter": 0.6, "slope_cm-1_per_GPa": 3.8, "kinetic_energy_and_motion": "K 51%, O 32%, As 17%"}, {"frequency_cm-1": 156, "symmetry": "B1g", "allowed_in": "Raman", "gruneisen_parameter": 1.9, "slope_cm-1_per_GPa": 13.4, "kinetic_energy_and_motion": "K 81%"}, {"frequency_cm-1": 158, "symmetry": "B3g", "allowed_in": "Raman", "gruneisen_parameter": 0.2, "slope_cm-1_per_GPa": 1.6, "kinetic_energy_and_motion": "K 73%, O 18%"}, {"frequency_cm-1": 159, "symmetry": "B2u", "allowed_in": "infrared", "gruneisen_parameter": 1.9, "slope_cm-1_per_GPa": 14.3, "kinetic_energy_and_motion": "K 47%, As 28%, O 25%"}, {"frequency_cm-1": 159, "symmetry": "Au", "allowed_in": "neither Raman nor infrared", "gruneisen_parameter": 0.3, "slope_cm-1_per_GPa": 2.0, "kinetic_energy_and_motion": "As 42%, K 34%, O 24%"}, {"frequency_cm-1": 160, "symmetry": "B2g", "allowed_in": "Raman", "gruneisen_parameter": 0.7, "slope_cm-1_per_GPa": 5.0, "kinetic_energy_and_motion": "K 65%, O 21%"}, {"frequency_cm-1": 173, "symmetry": "B3u", "allowed_in": "infrared", "gruneisen_parameter": 1.43, "slope_cm-1_per_GPa": 11.5, "kinetic_energy_and_motion": "K 61%, As 22%, O 17%"}, {"frequency_cm-1": 260, "symmetry": "B3g", "allowed_in": "Raman", "gruneisen_parameter": 0.34, "slope_cm-1_per_GPa": 4.1, "kinetic_energy_and_motion": "O 88%"}, {"frequency_cm-1": 264, "symmetry": "Au", "allowed_in": "neither Raman nor infrared", "gruneisen_parameter": 0.42, "slope_cm-1_per_GPa": 5.2, "kinetic_energy_and_motion": "O 94%"}, {"frequency_cm-1": 270, "symmetry": "B3u", "allowed_in": "infrared", "gruneisen_parameter": 0.47, "slope_cm-1_per_GPa": 6.0, "kinetic_energy_and_motion": "O 70%, As 29%"}, {"frequency_cm-1": 271, "symmetry": "Ag", "allowed_in": "Raman", "gruneisen_parameter": 0.57, "slope_cm-1_per_GPa": 7.2, "kinetic_energy_and_motion": "O 71%, As 26%"}, {"frequency_cm-1": 293, "symmetry": "B2u", "allowed_in": "infrared", "gruneisen_parameter": 0.31, "slope_cm-1_per_GPa": 4.2, "kinetic_energy_and_motion": "O 67%, As 33%"}, {"frequency_cm-1": 296, "symmetry": "B1g", "allowed_in": "Raman", "gruneisen_parameter": 0.34, "slope_cm-1_per_GPa": 4.7, "kinetic_energy_and_motion": "O 62%, As 38%"}, {"frequency_cm-1": 298, "symmetry": "B2g", "allowed_in": "Raman", "gruneisen_parameter": 0.14, "slope_cm-1_per_GPa": 1.9, "kinetic_energy_and_motion": "O 81%, As 18%"}, {"frequency_cm-1": 298, "symmetry": "B1u", "allowed_in": "infrared", "gruneisen_parameter": 0.21, "slope_cm-1_per_GPa": 3.0, "kinetic_energy_and_motion": "O 79%, As 19%"}, {"frequency_cm-1": 337, "symmetry": "B2u", "allowed_in": "infrared", "gruneisen_parameter": 0.35, "slope_cm-1_per_GPa": 5.4, "kinetic_energy_and_motion": "O 80%, As 20%"}, {"frequency_cm-1": 344, "symmetry": "B1g", "allowed_in": "Raman", "gruneisen_parameter": 0.32, "slope_cm-1_per_GPa": 5.1, "kinetic_energy_and_motion": "O 82%, As 17%"}, {"frequency_cm-1": 466, "symmetry": "Au", "allowed_in": "neither Raman nor infrared", "gruneisen_parameter": 0.19, "slope_cm-1_per_GPa": 4.0, "kinetic_energy_and_motion": "O 70%, As 30%"}, {"frequency_cm-1": 470, "symmetry": "B3g", "allowed_in": "Raman", "gruneisen_parameter": 0.2, "slope_cm-1_per_GPa": 4.3, "kinetic_energy_and_motion": "O 71%, As 29%"}, {"frequency_cm-1": 514, "symmetry": "B1u", "allowed_in": "infrared", "gruneisen_parameter": 0.4, "slope_cm-1_per_GPa": 9.5, "kinetic_energy_and_motion": "O 95%; stretches As–O"}, {"frequency_cm-1": 515, "symmetry": "B2g", "allowed_in": "Raman", "gruneisen_parameter": 0.39, "slope_cm-1_per_GPa": 9.4, "kinetic_energy_and_motion": "O 95%; stretches As–O"}, {"frequency_cm-1": 548, "symmetry": "B3u", "allowed_in": "infrared", "gruneisen_parameter": 0.18, "slope_cm-1_per_GPa": 4.6, "kinetic_energy_and_motion": "O 72%, As 28%"}, {"frequency_cm-1": 560, "symmetry": "Ag", "allowed_in": "Raman", "gruneisen_parameter": 0.18, "slope_cm-1_per_GPa": 4.8, "kinetic_energy_and_motion": "O 74%, As 26%"}, {"frequency_cm-1": 664, "symmetry": "B2u", "allowed_in": "infrared", "gruneisen_parameter": 0.29, "slope_cm-1_per_GPa": 8.8, "kinetic_energy_and_motion": "O 90%; stretches As–O"}, {"frequency_cm-1": 679, "symmetry": "B1g", "allowed_in": "Raman", "gruneisen_parameter": 0.28, "slope_cm-1_per_GPa": 9.0, "kinetic_energy_and_motion": "O 89%; stretches As–O"}, {"frequency_cm-1": 828, "symmetry": "B2u", "allowed_in": "infrared", "gruneisen_parameter": 0.14, "slope_cm-1_per_GPa": 5.5, "kinetic_energy_and_motion": "O 86%; stretches As–O"}, {"frequency_cm-1": 833, "symmetry": "B1g", "allowed_in": "Raman", "gruneisen_parameter": 0.16, "slope_cm-1_per_GPa": 6.2, "kinetic_energy_and_motion": "O 87%; stretches As–O"}, {"frequency_cm-1": 838, "symmetry": "Ag", "allowed_in": "Raman", "gruneisen_parameter": 0.1, "slope_cm-1_per_GPa": 3.9, "kinetic_energy_and_motion": "O 84%, As 16%; stretches As–O"}, {"frequency_cm-1": 846, "symmetry": "B3u", "allowed_in": "infrared", "gruneisen_parameter": 0.15, "slope_cm-1_per_GPa": 6.0, "kinetic_energy_and_motion": "O 84%, As 16%; stretches As–O"}], "bulk_modulus_GPa": 21, "percent_change_of_axes_for_1_percent_of_volume": {"a": 0.65, "b": 0.22, "c": 0.14}}, "ground_state": {"method": "r²SCAN", "program": "dft", "energy_above_hull_meV_per_atom": 0, "magnetic_order": "none"}, "notes_on_the_results": {"notes": ["A separate calculation of its harmonic spectrum, by frozen waves, found no imaginary mode at its own wavevectors."]}, "run_times": {"this_property": ["r²SCAN relaxation in a fixed cell, 8 runs (16 atoms, 144 k-points): from 10 s (1 step) to 26 s (6 steps) on 16 vCPUs (AMD EPYC), summing to 2.2 min.", "r²SCAN DFPT Γ-point phonons with their ground state, 3 runs (16 atoms, 54 k-points): 39 to 66 s each on 16 vCPUs (Intel Xeon), summing to 2.7 min.", "Together these used 80 vCPU-minutes."]}}